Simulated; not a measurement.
{"fragment": "Ir(hfac)(CO)", "formula": "IrC6HO3F6", "abbreviations": {"hfac": "hexafluoroacetylacetonate, C5HO2F6"}, "face": "Ir(211)", "about": "Part of a network of reactions for the thermal atomic layer deposition of Ir on itself. The slab was cut from the crystal at rev-vdW-DF2's lattice (a = 3.859 Å), and is 8.5 Å thick, with its lowest 50% of atoms held. It has (111) terraces three atoms wide, between (100) steps. In rev-vdW-DF2's tests of this slab with Cl, CO and an adatom, a finer k-mesh than the energies' moved an energy of adsorption by up to 0.008 eV (0.4%), a wider cell (where the site was the same) by 0.009 eV (0.5%), and more held layers by 0.02 eV (1.2%), where the percentages are of those energies' mean size.", "method": "Plane-wave PAW DFT. rev-vdW-DF2 made the structures and vibrations, from starts that learned potentials proposed, and r²SCAN+rVV10, optB88-vdW and RPBE are single points on those structures. optB88-vdW is close kin to rev-vdW-DF2, so their agreement shows little, and RPBE has no dispersion, so it binds large fragments too weakly. A star marks what is adsorbed. Each fragment is alone in its cell on a clean face, where a film that grows is crowded and rough. Energies are electronic, with no zero-point energy unless they say so. The slab is Ir120, with its lowest 60 atoms held, in a cell of 1.82 nm² by 25 Å, with a dipole correction. Its k-mesh is 2×2 shifted for structures and 2×2 shifted for energies, which are extrapolated from a Gaussian smearing of 0.2 eV. Each energy had a search for lower electronic states. rev-vdW-DF2's also tested for a magnet, and the other methods have spin only where it found one. Free molecules and solids were relaxed in rev-vdW-DF2 too, in cells and meshes of their own, and each method has one cutoff for them and the slab. Atoms count as bonded within 1.22 times the sum of their covalent radii plus 0.1 Å, and hollows of different stacking aren't told apart. Wavenumbers are with the slab held still, so by the reduced mass the stretch of a bond to one of its atoms is too low, by up to about half where that atom is much the lighter.", "search": "The learned potential PET-MAD relaxed 112 starts, which were made by docking it at random sites. It then tried 96 changes to the lowest. Another learned potential relaxed 144 more starts. DFT relaxed 5 of the proposed structures. Its state came from none of those searches' starts, but from a second search or a saddle's descent.", "known_errors": ["Against 9 binding energies of H, O and small molecules on Ru, Rh and Ir, derived from measurements, the mean absolute error was 0.33 eV (29% of the mean size) in rev-vdW-DF2, 0.49 (43%) in r²SCAN+rVV10, 0.33 (29%) in optB88-vdW and 0.29 (25%) in RPBE. In rev-vdW-DF2, all of them were too strong. RPBE's error is mostly that of NH₃ and two alkanes, which it binds too weakly or not at all. In rev-vdW-DF2, 7 differences between them of over 0.2 eV (0.61 on average) were 25% off, and 100% had the right sign. So rev-vdW-DF2 missed our pass mark (0.2 eV and 25%, with differences under 50% off and 85% right in sign). Trends between faces are barely tested. No measured case had a halogen, a precursor or a large ligand, or was on Mo or a compound.", "In all 26 whole reactions that were checked against tabulated enthalpies (of metal halides, carbonyls and RuO₄), all four methods put the way from the gaseous precursor to the film too far uphill, by a mean 1.6 to 1.9 eV a molecule (47% to 57% of the mean size). Their spread doesn't show this error, and how it's shared among the steps is unknown.", "A random 75 early fragments were searched again, about three times as hard and from another seed. In rev-vdW-DF2 that found a state over 0.1 eV lower (3% of a mean formation energy) in 6 of them, by at most 0.8 eV. The larger ones among them had had about 50 to 65 starts on PET-MAD, where later ones have 112."], "first_starts_that_became_something_else_on_PET-MAD": {"Ir(CF3C(O)CHC(CF)O)(CO)* + 2 F*": 6, "Ir(hfac)* + CO*": 2, "Ir(CF3C(O)CC(CF3)O)(CO)* + H*": 1, "Ir(CF3C(O)CHC(CF3)(O)CO)*": 1, "others": 1}, "formation_energy_eV": {"reaction": "Ir(solid) + 6 CH4(g) + 3 H2O(g) + 6 HF(g) → Ir(hfac)(CO)* + 17.5 H2(g)", "rev-vdW-DF2": 8.9, "r²SCAN+rVV10": 9.28, "optB88-vdW": 8.51, "RPBE": 12.56, "range": "4.05 eV, 41% of their mean size (0.77 eV without RPBE)", "signs": "agree"}, "in_rev-vdW-DF2": {"bonded": "Ir to 5 Ir; O to 1 Ir; C to 1 Ir (×3)", "bonds_to_the_slab_Å": {"Ir1–Ir(s)": [2.61, 2.64, 2.71, 2.73, 2.76], "O4–Ir(s)": [1.98], "C5–Ir(s)": [2.21], "C6–Ir(s)": [2.14], "C8–Ir(s)": [2.2]}, "own_bonds_Å": {"Ir1–C2": 1.88, "C2–O3": 1.16, "O4–C5": 1.35, "C5–C6": 1.44, "C6–C8": 1.53, "Ir1–O9": 2.0, "C8–O9": 1.38, "C8–C10": 1.56, "C10–F11": 1.36, "C10–F12": 1.35, "C10–F13": 1.35, "C5–C14": 1.53, "C14–F15": 1.35, "C14–F16": 1.36, "C14–F17": 1.35}, "bader_charge_e": -0.75, "bader_charges_e": {"Ir1": 0.47, "C2": 0.96, "O3": -1.09, "O4": -0.94, "C5": 0.55, "C6": -0.09, "C8": 0.5, "O9": -0.95, "C10": 1.75, "F11": -0.61, "F12": -0.65, "F13": -0.64, "C14": 1.77, "F15": -0.63, "F16": -0.63, "F17": -0.61}, "work_function_eV": {"clean": 5.53, "with_it": 5.94}, "d_band_centre_of_the_bonded_atoms_when_clean_eV": -2.08, "largest_move_of_a_slab_atom_Å": 0.17, "wavenumbers_cm-1": "37 47 48 55 59 66 76 80 98 111 120 139 176 187 206 221 249 291 313 359 386 403 446 460 466 475 498 514 520 545 590 593 666 680 699 760 816 887 945 998 1045 1075 1086 1093 1109 1145 1196 1243 1345 1984 3050", "poses_and_their_eV_above_it_on_the_structures_mesh": [["Ir to 5 Ir; O to 1 Ir; C to 1 Ir (×3)", 0.0], ["Ir to 5 Ir; O to 1 Ir; C to 1 Ir (×2)", 0.09], ["Ir to 5 Ir; C to 1 Ir (×3); O to 1 Ir", 0.14], ["Ir to 5 Ir; O to 1 Ir; C to 1 Ir (×2)", 0.24], ["Ir to 5 Ir; O to 1 Ir (×2); C to 1 Ir (×3)", 0.27]], "structure_Å": "Ir1 0.00 0.00 0.85; C2 0.10 -1.23 2.26; O3 0.19 -2.02 3.10; O4 3.97 4.54 1.95; C5 4.07 3.20 2.06; C6 2.96 2.29 1.91; H7 3.04 1.35 2.46; C8 1.50 2.63 1.58; O9 0.74 1.53 1.91; C10 0.85 3.75 2.47; F11 1.10 3.48 3.77; F12 1.29 5.00 2.24; F13 -0.49 3.77 2.30; C14 5.24 2.80 2.97; F15 6.40 3.34 2.54; F16 5.40 1.46 3.05; F17 5.01 3.26 4.23; Ir(s) -0.19 1.39 -1.38; Ir(s) 0.36 -1.35 -1.36; Ir(s) 2.25 0.41 -0.71; Ir(s) -2.44 0.91 0.02; Ir(s) -1.88 -1.76 0.01; Ir(s) 3.61 4.96 0.05; Ir(s) 4.07 2.21 0.08; Ir(s) 1.66 3.13 -0.56"}, "run_times": ["a search for a fragment's poses with the learned potential PET-MAD (137 atoms): 2,316 s on 16 vCPUs (Intel Xeon).", "relaxations with a learned potential, and not DFT (137 atoms): 30 s on one shared H100.", "rev-vdW-DF2 relaxation of a slab, 6 runs (120 to 137 atoms): 117 to 1,237 s each on 16 vCPUs (AMD EPYC, Intel Xeon).", "rev-vdW-DF2 single point on a slab, with a search for lower electronic states, 4 runs (120 to 137 atoms): 74 to 1,034 s each on 16 vCPUs (AMD EPYC, Intel Xeon).", "r²SCAN+rVV10 single point on a slab, with a search for lower electronic states, 2 runs (120 to 137 atoms): 272 to 294 s each on 16 vCPUs (AMD EPYC).", "optB88-vdW single point on a slab, with a search for lower electronic states, 2 runs (120 to 137 atoms): 106 to 144 s each on 16 vCPUs (AMD EPYC, Intel Xeon).", "RPBE single point on a slab, with a search for lower electronic states, 2 runs (120 to 137 atoms): 81 to 131 s each on 16 vCPUs (AMD EPYC, Intel Xeon).", "rev-vdW-DF2 force constants of an adsorbate by finite differences in the DFT code, 3 runs (137 atoms): 1,651 to 2,809 s each on 16 vCPUs (AMD EPYC, Intel Xeon)."]}